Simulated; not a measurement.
{"formula": "K3PrDy2O6", "space_group": "C2/m", "property": "refractive index and optical absorption", "method": {"name": "r²SCAN by independent particles, moved to HSE06's gap, without excitons, local fields, phonons or spin–orbit coupling", "program": "our DFT code", "known_error": "We have no test with 4f electrons held in the core, and in our tests on 54 other crystals with direct gaps over 1.2 eV, it missed the refractive index measured below the gap by 3% on average."}, "notes": ["The 4f electrons of Pr and Dy are held in the core, so every transition from or to them is missing, and the real crystal can absorb light below these onsets.", "Coordinates of k are in the reciprocal axes of the conventional cell.", "The remaining notes are on the crystal's structure and ground state.", "Pr and Dy are calculated as trivalent, with their 4f electrons held in the core, so those moments and levels are left out. Their PAW files are pslibrary's, regenerated with an added f projector that was set by agreement with VASP.", "Pr's filled 4f level can really lie above the anions' bands, and narrow the gap greatly.", "The gap in r²SCAN is usually too narrow, unless a real 4f level lies inside it."], "structure": {"cell": {"a": 6.102, "b": 10.57, "c": 6.541, "beta": 108.11}, "sites": [["K", "2a", 0, 0, 0], ["K", "4g", 0, 0.3315, 0], ["Pr", "2d", 0, 0.5, 0.5], ["Dy", "4h", 0, 0.1666, 0.5], ["O", "4i", 0.2158, 0, 0.6891], ["O", "8j", 0.2364, 0.3265, 0.6886]], "relaxed_in": "r²SCAN", "starting_structure": "a calculated one from the Alexandria database"}, "values": {"refractive_index_at_long_wavelengths": 1.82, "electronic_permittivity": 3.31, "refractive_index_at_589_nm": 1.85, "refractive_index_at_589_nm_by_polarisation": {"perpendicular to the ab plane": 1.79, "along a": 1.88, "along b": 1.88}, "birefringence_at_long_wavelengths": 0.082, "birefringence_at_589_nm": 0.088, "abbe_number": 39, "onset_of_direct_absorption_at_1_per_μm_eV": 5.43, "onset_above_band_gap_eV": 0.12, "onset_of_direct_absorption_at_10_per_μm_eV": 5.62, "direct_absorption_at_589_nm_per_μm": 0, "efficiency_of_an_ideal_solar_cell_0.5_μm_thick_by_direct_absorption_percent": 0.0}, "ground_state": {"method": "r²SCAN", "program": "our DFT code", "energy_above_hull_meV_per_atom": 9, "magnetic_order_without_4f_moments": "none"}, "notes_on_the_results": {"notes": ["Every transition is moved up by 1.04 eV, which makes the least direct gap 5.40 eV, as in HSE06. The band gap in HSE06 is 5.31 eV, and without phonons nothing is absorbed between the two.", "The transition across r²SCAN's least direct gap, at the zone-boundary point k = (0.5, 0.5, −0.5), is weak: its Kane energy 2|p|²/m is 0.11 eV, as a mean over polarisations. The first transition at that point whose mean Kane energy is 1 eV or more lies 2.63 eV higher.", "The polarisations' onsets lie close together: their spread, from where one reaches 1 per μm to where all do, is 0.04 eV.", "Up to 12 eV, the mean ε₂, smoothed by 0.1 eV, has peaks of 3.1 at 6.8 eV, 3.5 at 8.2 eV, 4.4 at 10.6 eV and 3.7 at 11.6 eV.", "The onsets share the error of HSE06's gap. In our tests on crystals other than halides to which it gave 4 to 6 eV, HSE06 missed 14 measured band gaps by 0.4 eV on average, nearly always too narrow, and 28 edges of absorption by as much, either way."]}, "run_times": {"this_property": ["Our DFT code, HSE06 single point with band energies (12 atoms, 3×3×3 k-mesh, bands at 7 k-points): 88 s on 16 vCPUs (Intel Xeon).", "Our DFT code, r²SCAN single point with independent-particle optics (12 atoms, 100 k-points, 104 bands, k·p interpolation between the k-points): 63 s on 4 vCPUs (Intel Xeon).", "Our DFT code, r²SCAN single point with independent-particle optics (12 atoms, 100 k-points, 1 k-point for the optics, 38 empty bands): 36 s on 4 vCPUs (Intel Xeon).", "Together these used 30 vCPU-minutes."]}}